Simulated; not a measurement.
{"material": "amorphous Al₇₆Si₁₂Zr₁₂ oxide", "nominal_atomic_percent": {"Al": 29.01, "O": 61.83, "Si": 4.58, "Zr": 4.58}, "how_its_cells_were_made": "The learned potential PET-MAD-S 1.6 cooled 6 melts of about 99 atoms (starting temperature 2900 to 3500 K) at 64 to 77 K/ps, with its pressure corrected to DFT's, to 45% of their starting temperature, and then to 300 K in a few ps. VASP, in r²SCAN+rVV10 without spin, then relaxed each glass's atoms and volume at 0 K. Springs kept the hot anions from pairing. So fast a quench leaves more disorder than a real glass has, and the composition may really crystallise or unmix.", "cell": "Number 5 of 6. One cell's values scatter about the glass's.", "atoms_in_the_cell": {"Al": 28, "O": 60, "Si": 4, "Zr": 5}, "structure": {"method": "A learned potential's quench, last relaxed in r²SCAN+rVV10 by our DFT code.", "cubic_cell_side_angstrom": 10.278, "positions_angstrom": {"Al": [[4.23, 7.33, 4.29], [9.06, 3.17, 8.78], [8.51, 6.54, 7.69], [1.63, 7.25, 5.59], [2.11, 1.59, 3.65], [7.6, 5.23, 10.2], [0.9, 0.56, 9.53], [6.23, 3.53, 7.61], [8.23, 10.03, 0.5], [4.08, 3.91, 3.42], [9.26, 7.3, 1.81], [2.49, 4.64, 6.17], [6.41, 8.12, 8.88], [1.67, 3.05, 8.9], [10.21, 9.89, 5.05], [8.94, 9.24, 7.78], [7.8, 9.79, 3.1], [3.33, 1.68, 1.24], [10.07, 4.65, 6.46], [10.05, 4.57, 1.15], [1.24, 8.31, 8.39], [4.27, 2.06, 5.56], [0.43, 9.96, 2.04], [6.58, 8.84, 5.71], [4.73, 9.93, 3.45], [5.08, 0.72, 7.89], [1.82, 7.06, 2.4], [2.85, 9.86, 5.93]], "O": [[3.65, 0.91, 6.81], [6.79, 5.1, 1.53], [8.94, 0.06, 6.2], [9.2, 4.8, 8.0], [8.78, 6.12, 5.94], [7.88, 8.35, 4.5], [7.5, 8.17, 7.16], [5.05, 8.14, 2.9], [1.22, 5.54, 1.81], [0.55, 8.19, 1.92], [6.22, 4.27, 9.32], [1.39, 3.76, 7.22], [2.1, 8.49, 6.76], [9.17, 3.48, 5.47], [9.95, 0.2, 0.55], [0.68, 2.52, 3.95], [5.86, 2.6, 5.99], [5.0, 7.38, 8.03], [5.1, 2.39, 8.44], [8.13, 2.03, 3.86], [1.86, 0.61, 2.2], [5.63, 7.81, 0.27], [1.07, 5.58, 5.61], [8.49, 3.61, 0.12], [1.97, 6.77, 8.89], [9.16, 3.79, 2.54], [5.69, 3.22, 3.25], [0.14, 2.08, 8.8], [7.42, 6.59, 9.07], [8.14, 8.66, 1.69], [7.78, 2.57, 7.68], [9.86, 7.64, 7.98], [6.4, 10.21, 4.14], [4.04, 9.07, 4.93], [1.53, 0.29, 4.99], [4.26, 0.11, 1.69], [0.28, 9.89, 8.19], [9.57, 10.14, 3.41], [3.4, 3.54, 5.12], [3.48, 6.13, 6.2], [2.33, 1.66, 9.97], [4.91, 2.5, 0.71], [7.8, 9.48, 9.2], [4.32, 5.66, 3.41], [5.82, 5.04, 6.86], [4.34, 4.98, 0.57], [9.13, 6.02, 0.65], [5.07, 9.75, 9.07], [3.29, 3.96, 9.02], [2.4, 7.36, 4.01], [2.95, 2.9, 2.51], [6.28, 0.12, 6.68], [3.14, 7.23, 1.22], [9.23, 6.48, 3.34], [7.43, 0.83, 1.65], [2.09, 9.32, 9.72], [5.62, 7.27, 5.48], [0.91, 4.14, 10.11], [0.05, 8.1, 5.16], [3.84, 1.15, 4.14]], "Si": [[5.02, 6.41, 6.78], [8.99, 7.18, 4.74], [9.47, 3.01, 3.94], [4.77, 3.59, 9.78]], "Zr": [[7.08, 2.9, 2.01], [5.28, 6.42, 1.69], [3.93, 9.02, 0.26], [2.42, 5.55, 10.26], [7.59, 1.61, 5.84]]}}, "density": {"method": "The volume that VASP's r²SCAN+rVV10 gave after the learned potential's quench.", "known_error": "It was 4% from the measured density (root mean square) in 45 oxide glasses and dense films.", "g_per_cm3": 3.49}, "thermal_conductivity": {"method": "Calculated by the harmonic theory of Allen and Feldman, in r²SCAN+rVV10 without spin, by our plane-wave PAW DFT code. That relaxed the cell's atoms again at its volume, to 0.003 eV/Å, and found its force constants by perturbation theory, at 500 eV and Γ. They were interpolated to 4×4×4 wavevectors, with the long-ranged forces of the Born charges. A mode's diffusivity sums its couplings to the others by the heat flux, and we gave that sum's delta function a Gaussian's standard deviation of 1.5 meV, which is four spacings of the lower half of the modes. The modes have Bose–Einstein statistics, and the structure is frozen at every temperature. Anharmonicity, the long free paths of sound waves, any electrons' heat and a film's interfaces are left out.", "known_error": "It usually reads low, and it failed its check on films. For about 55 bulk oxide glasses at room temperature, it gave a median 0.8 of the measured value, and 0.65 to 1.1 for eight in ten. About a quarter of those were measured as diffusivities, which we multiplied by our own heat capacities. For 19 oxide and nitride films the median was 0.8 too, but that range was 0.5 to 1.6, and it predicted the changes between one laboratory's films no better than assuming none. In–Zn and In–Ga–Zn oxides read 0.45 to 0.75, and no oxide of Hf or Zr could be checked. Other temperatures are nearly unchecked, and the cold values can be much lower still, as Si₃N₄'s was at 100 K.", "cautions": ["Some of these results are doubtful; see the notes after them."], "at_300_k_w_per_m_k": 1.24, "along_x_y_and_z_at_300_k_w_per_m_k": [1.22, 1.28, 1.24], "by_temperature_w_per_m_k": {"100 K": 0.48, "150 K": 0.753, "200 K": 0.967, "250 K": 1.13, "300 K": 1.24, "400 K": 1.4, "500 K": 1.49, "600 K": 1.54}, "notes_on_the_results": {"cautions": ["In this cell, halving or doubling the Gaussian changes the value at 100 K by 10%."]}}, "dielectric_response": {"method": "Perturbation theory in r²SCAN+rVV10 by our DFT code, on a shifted 2×2×2 mesh, with the ions' part from the harmonic modes at Γ. One soft mode can dominate that part in a cell.", "known_error": "These weren't themselves checked against measurements. In 356 oxide cells both constants were a median 2% above those of a method in VASP, whose static constant erred by about 25% against measured oxides. That one was 1.6 to 1.8 times too high for five of nine films with much La or Zr, and only 0.4 to 0.6 of the four highest measured constants, those of Nb₂O₅, SrTa₂O₆, LaLuO₃ and a bismuth borate.", "electronic_dielectric_constant": 3.02, "static_dielectric_constant": 9.67, "mean_born_charges_e": {"Al": 2.86, "O": -1.92, "Si": 3.23, "Zr": 4.41}}, "run_times": ["r²SCAN+rVV10 relaxation, perturbation theory with a field and Allen–Feldman sums in our DFT code (97 atoms): 370 s on 16 vCPUs (AMD EPYC)."]}